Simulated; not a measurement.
{"formula": "LaPd2As2", "space_group": "I4/mmm", "property": "relaxed structure and ground state", "method": {"name": "LAK", "program": "VASP 6.6.1", "in_general": "The crystal is relaxed with density functional theory in VASP, a plane-wave PAW code, using LAK, a meta-GGA functional, with spin. DFT starts from a learned potential's guess (PET-MAD or PET-OMat) where that lies near the starting structure, and from the starting structure too where the guess goes far. A few collinear magnetic orders are tried wherever a moment survives, and the relaxation keeps the starting symmetry unless such an order lowers it. All this is at 0 K, for perfectly ordered crystals, without zero-point energy, spin–orbit coupling, a Hubbard U or long-range dispersion forces. VASP gives the energies, forces and stresses, and our own optimiser moves the atoms and the cell, with the stress corrected for the finite cutoff."}, "structure": {"cell": {"a": 4.381, "c": 10.683}, "sites": [["La", "2a", 0, 0, 0], ["Pd", "4d", 0, 0.5, 0.25], ["As", "4e", 0, 0, 0.3822]], "relaxed_in": "LAK", "starting_structure": "a calculated one from the Materials Project", "before_relaxation": {"space_group": "I4/mmm", "cell": {"a": 4.33, "c": 10.443}, "sites": [["La", "2a", 0, 0, 0], ["Pd", "4d", 0, 0.5, 0.25], ["As", "4e", 0, 0, 0.3796]]}}, "values": {"volume_Å3_per_atom": 20.51, "density_g_per_cm3": 8.12, "formation_energy_eV_per_atom": -0.883, "band_gap_eV": 0.0, "magnetic_order": "none"}, "notes_on_the_results": {"notes": ["Relaxed LaPd₂As₂: space group I4/mmm, 5 atoms in the primitive cell, 20.51 Å³ per atom, 8.12 g/cm³", "Neighbours: La has 8 As at 3.34 Å and 8 Pd at 3.45 Å [2 more As at 4.08 Å]. Pd has 4 As at 2.61 Å, 4 Pd at 3.10 Å and 4 La at 3.45 Å [PdAs₄ tetrahedron, angles 107 to 114°]. As has 1 As at 2.52 Å, 4 Pd at 2.61 Å and 4 La at 3.34 Å.", "Formation energy: −0.883 eV per atom, from double hcp La (space group P6_3/mmc, antiferromagnetic in LAK, unlike the real metal), fcc Pd (space group Fm-3m, ferromagnetic in LAK, unlike the real metal) and grey As (space group R-3m).", "Magnetism: no moments. No lower state came from starting with parallel spins.", "Band gap (LAK): none, so it is a metal. The density of states at the Fermi level, averaged over about 0.1 eV, is 0.29 per eV per atom."]}, "run_times": {"this_calculation": ["VASP, LAK single point, 4 runs (5 atoms): from 1.8 min (75 k-points, spin-polarised, light settings) to 5.1 min (512 k-points) on 4 vCPUs, summing to 12 min.", "The learned potential PET-OMat, finite-difference Hessian to precondition DFT's relaxation, 2 runs (5 atoms): 11 s each on 4 vCPUs (AMD EPYC).", "VASP, LAK relaxation (5 atoms, 200 k-points, 4 steps): 7.2 min on 4 vCPUs (Intel Xeon).", "VASP, LAK relaxation (5 atoms, 512 k-points, 3 steps): 2.7 min on 16 vCPUs (AMD EPYC).", "VASP, LAK single point with band energies (5 atoms, 512 k-points, bands at 128 k-points): 2.4 min on 16 vCPUs (Intel Xeon).", "Together these used 2.7 vCPU-hours."]}}